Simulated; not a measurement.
{"formula": "Ho2Si2O7", "space_group": "Pnma", "property": "refractive index and optical absorption", "method": {"name": "r²SCAN by independent particles, moved to HSE06's gap, without excitons, local fields, phonons or spin–orbit coupling", "program": "our DFT code"}, "notes": ["The 4f electrons of Ho are held in the core, so every transition from or to them is missing, and the real crystal can absorb light below these onsets.", "The onsets share the error of HSE06's gap. In our tests on 19 crystals other than halides to which it gave over 6 eV, HSE06 missed the measured gap, mostly an edge of absorption, by 0.65 eV on average, and was usually too narrow.", "The remaining notes are on the crystal's structure and ground state.", "Ho is calculated as trivalent, with its 4f electrons held in the core, so their moment and levels are left out. Its PAW file is pslibrary's, regenerated with an added f projector that was set by agreement with VASP.", "The gap in r²SCAN is usually too narrow, but the 4f levels that are left out, above all Pr's and Tb's, can really lie inside a wide gap, and make the real one narrower still."], "structure": {"cell": {"a": 13.592, "b": 8.091, "c": 5.014}, "sites": [["Ho", "8d", 0.1252, 0.0105, 0.1612], ["Si", "4c", 0.182, 0.25, 0.6216], ["Si", "4c", 0.4587, 0.25, 0.1248], ["O", "4c", 0.0799, 0.25, 0.4372], ["O", "4c", 0.1554, 0.25, 0.9339], ["O", "4c", 0.399, 0.25, 0.8464], ["O", "8d", 0.0481, 0.5799, 0.7918], ["O", "8d", 0.2335, 0.0846, 0.5092]], "relaxed_in": "r²SCAN", "starting_structure": "a calculated one from the Open Quantum Materials Database"}, "values": {"refractive_index_at_long_wavelengths": 1.73, "electronic_permittivity": 2.99, "refractive_index_at_589_nm": 1.74, "refractive_index_at_589_nm_by_polarisation": {"along a": 1.74, "along b": 1.75, "along c": 1.74}, "birefringence_at_long_wavelengths": 0.011, "birefringence_at_589_nm": 0.012, "abbe_number": 67, "onset_of_direct_absorption_at_1_per_μm_eV": 7.58, "onset_above_band_gap_eV": 0.64, "onset_of_direct_absorption_at_10_per_μm_eV": 8.22, "direct_absorption_at_589_nm_per_μm": 0, "efficiency_of_an_ideal_solar_cell_0.5_μm_thick_by_direct_absorption_percent": 0.0}, "ground_state": {"method": "r²SCAN", "program": "our DFT code", "energy_above_hull_meV_per_atom": 8, "magnetic_order_without_4f_moments": "none"}, "notes_on_the_results": {"notes": ["Every transition is moved up by 1.08 eV, which makes the least direct gap 6.94 eV, as in HSE06. That is also its band gap.", "The transition across r²SCAN's least direct gap, at Γ, is forbidden or nearly so: its Kane energy 2|p|²/m is under 0.01 eV. The first transition at that point whose mean Kane energy is 1 eV or more lies 0.61 eV higher.", "Direct absorption that is under 1 per μm, but can still matter in a thick piece, begins at the least direct gap of 6.94 eV.", "Some polarisation reaches 1 per μm at 7.52 eV, and at 7.75 eV all of them do, a spread of 0.23 eV. By axis, it is first reached at 7.59 eV along a, 7.75 eV along b and 7.52 eV along c.", "Up to 14 eV, the mean ε₂, smoothed by 0.1 eV, has peaks of 3.8 at 10.0 eV and 4.0 at 11.5 eV.", "The remaining notes are on the crystal's structure and ground state.", "The crystal lies 8 meV per atom above another structure of this formula, one built by analogy with a form of Er₂Si₂O₇, in space group C2/m."], "on_the_method": {"known_error": "We have no test with 4f electrons held in the core, and in our tests on 54 other crystals with direct gaps over 1.2 eV, it missed the refractive index measured below the gap by 3% on average."}}, "run_times": {"this_property": ["Our DFT code, HSE06 single point with band energies (44 atoms, 18 k-points, bands at 6 k-points): 10 min on 16 vCPUs (AMD EPYC).", "Our DFT code, r²SCAN single point with independent-particle optics (44 atoms, 30 k-points, 171 empty bands, k·p interpolation between the k-points): 27 min on 4 vCPUs (AMD EPYC).", "Our DFT code, r²SCAN single point with independent-particle optics (44 atoms, 30 k-points, 1 k-point for the optics, 126 empty bands): 30 s on 16 vCPUs (AMD EPYC).", "Together these used 4.6 vCPU-hours."]}}